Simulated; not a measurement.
{"formula": "CaEu2Cu2O6", "space_group": "C2/c", "property": "Mössbauer parameters", "of": {"nucleus": "151Eu"}, "method": {"name": "r²SCAN", "program": "dft", "known_error": "In our tests its isomer shifts missed 26 measured ones by 1.3 mm/s on average, of a range of 14."}, "notes": ["The parameters are for atoms at rest. Velocities are for the γ ray of 21.54 keV. They are calculated without the U, on the structure and in the magnetic order that r²SCAN+U gave. The coupling is eQVzz, for the ground level's tabulated quadrupole moment Q of +903 mb (Stone, IAEA, INDC(NDS)-0833, 2021).", "The isomer shift is against EuF₃, from the density at the nucleus by a straight line that is fitted to the measured shifts of 26 sites. It spreads the shifts of Eu(II) about half as widely again as they are measured. For Eu(III) it has held only in oxides and a fluoride. Beside Cl and Br, r²SCAN left that ion partly divalent, and its shift 4 mm/s too low. We haven't compared this nucleus's calculated couplings with measured ones.", "Spin–orbit coupling is left out, which can move the gradients at and beside Eu. In our tests it moved some heavy elements' by next to nothing, and Bi's in Bi₂Se₃ by over half.", "The gradients are those of the magnetic state, whose order, uneven filling of the orbitals or slight distortion can give a site a gradient or an asymmetry that the structure's symmetry forbids.", "In a metal, Eu that is really trivalent or of intermediate valence can come out too nearly divalent, with a shift that is several mm/s too low.", "The remaining notes are on the crystal's structure and ground state.", "r²SCAN can make the volume of a compound of divalent Eu 5% too small. It also binds trivalent Eu too weakly, by about 0.6 eV for each Eu atom beyond its usual error, in our test against measurement.", "r²SCAN+U can choose the wrong magnetic order, or give one to a crystal that really has none."], "caution": "The crystal's structure or ground state is in some doubt; see the notes after the results.", "structure": {"cell": {"a": 15.362, "b": 6.139, "c": 6.094, "beta": 106.79}, "sites": [["Ca", "4e", 0, 0.0417, 0.25], ["Eu", "8f", 0.1958, 0.1869, 0.7196], ["Cu", "8f", 0.0818, 0.4091, 0.9963], ["O", "8f", 0.0417, 0.3014, 0.5391], ["O", "8f", 0.1251, 0.1139, 0.0317], ["O", "8f", 0.2031, 0.4861, 0.4803]], "relaxed_in": "r²SCAN+U (U = 3 eV on Cu)", "starting_structure": "a measured one from the Crystallography Open Database"}, "values": {"sites": {"Eu": {"isomer_shift_mm_per_s": -0.4, "quadrupole_coupling_mm_per_s": null}}}, "ground_state": {"method": "r²SCAN+U", "program": "dft", "energy_above_hull_meV_per_atom": 36, "magnetic_order": "ferromagnetic", "kind_of_order_is_decided_in_this_method": false}, "notes_on_the_results": {"notes": ["At Eu the calculation gives a quadrupole coupling eQVzz of −16.11 mm/s, from Vzz = −12.8 at 68° to its shortest bond (to O) and η = 0.66, with Vzz in 10²¹ V/m².", "No quadrupole coupling is given as a value, since the f shell isn't half full, and this calculation can't be relied on for which of its orbitals are filled.", "No hyperfine field is given, since in our tests at Eu and Gd its contact part was 3 to 8 times the whole measured field.", "The remaining notes are on the crystal's structure and ground state.", "Its Eu has a moment of about 6 μB, which marks it as trivalent, or nearly so. The real trivalent ion has no moment in its ground state, since its orbital moment, which is left out here, cancels its spin. r²SCAN+U also puts its one empty majority-spin 4f level at or just above the Fermi level, which closes any real gap or makes it far too narrow.", "The magnetic order is undecided, since the lowest states are too close to rank with confidence.", "The electrons with a U may settle in several states, and this is the lowest that a search found in this cell.", "r²SCAN puts europium's filled 4f states too high, which often closes a gap, and then makes its magnetic order unreliable. In that functional the crystal's electrons nearly fill whole bands, so the real one may well be a semiconductor."]}, "run_times": {"this_property": ["r²SCAN single point (22 atoms, 36 k-points, spin-polarised): 2.1 min on 4 vCPUs (AMD EPYC).", "r²SCAN single point (22 atoms, 336 k-points, spin-polarised): 4.2 min on 16 vCPUs (AMD EPYC).", "r²SCAN single point with electric field gradients, 2 runs (22 atoms, spin-polarised): 3.1 min (336 k-points) and 7.0 min (675 k-points) on 16 vCPUs (AMD EPYC).", "Together these used 4.0 vCPU-hours."]}}